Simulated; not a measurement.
{"formula": "Mg2Al4Si5O18", "space_group": "Cccm", "property": "band gap under pressure", "method": {"name": "r²SCAN, from cells of slightly less and more volume with the shape and atoms relaxed, at 0 K", "program": "dft", "known_error": "In our tests of r²SCAN on nine mostly stiff crystals without moments, the gap's dE/d ln V was on average 1.0 eV from the measured one and its dE/dP 7 meV per GPa, though a soft crystal's error per GPa can be many times that."}, "notes": ["The remaining notes are on the crystal's structure and ground state.", "The gap in r²SCAN is typically 20 to 30% too narrow, by our tests."], "caution": "The crystal's structure or ground state is in some doubt; see the notes after the results.", "values": {"gap_slope_with_pressure_meV_per_GPa": 30.8, "gap_slope_with_log_volume_eV": -4.08, "least_direct_gap_slope_with_log_volume_eV": -4.08, "hydrostatic_bulk_modulus_GPa": 133}, "measured": ["Measured on Mg2Al4Si5O18 (cordierite): bulk modulus 117 GPa (ceramic, derived from measured Young's and shear moduli, 97% dense, resonance)."], "structure": {"cell": {"a": 9.721, "b": 17.09, "c": 9.37}, "sites": [["Mg", "8h", 0, 0.1624, 0.25], ["Al", "8k", 0.25, 0.25, 0.25], ["Al", "8l", 0.1916, 0.0508, 0], ["Si", "4a", 0, 0, 0.25], ["Si", "8l", 0.0781, 0.3071, 0], ["Si", "8l", 0.2381, 0.6355, 0], ["O", "8l", 0.0797, 0.6648, 0], ["O", "8l", 0.1851, 0.3774, 0], ["O", "8l", 0.2499, 0.5435, 0], ["O", "16m", 0.0836, 0.0625, 0.1511], ["O", "16m", 0.1028, 0.2524, 0.1413], ["O", "16m", 0.189, 0.1737, 0.3584]], "relaxed_in": "r²SCAN", "starting_structure": "a calculated one from the Materials Project"}, "ground_state": {"method": "r²SCAN", "program": "dft", "energy_above_hull_meV_per_atom": 0, "band_gap_eV": 5.62, "magnetic_order": "none"}, "notes_on_the_results": {"notes": ["With 2% less and more volume (steps of 0.02 in ln V), and the shape and atoms relaxed, the pressure changes by +2.75 and −2.56 GPa, which is a bulk modulus of 133 GPa. Each 1% of volume changes a by 0.31%, b by 0.31% and c by 0.38%.", "The r²SCAN gap changes by +78 meV when squeezed and by −85 meV when stretched, so dE/d ln V is −4.08 eV and dE/dP is 30.8 meV per GPa.", "The gap stays direct, so the least direct gap has nearly the same slope.", "The remaining notes are on the crystal's structure and ground state.", "Learned potentials relaxed some other structures of this formula and put them higher, and DFT didn't calculate them, so one may still be lower."]}, "run_times": {"this_property": ["r²SCAN relaxation in a fixed cell, 6 runs (58 atoms, 72 k-points): from 36 s (2 steps) to 1.8 min (5 steps) on 16 vCPUs (AMD EPYC), summing to 6.1 min.", "r²SCAN single point with band energies, 3 runs (58 atoms, 16 k-points): from 26 s (bands at 33 k-points) to 38 s (bands at 42 k-points) on 16 vCPUs (AMD EPYC), summing to 1.7 min.", "Together these used 2.1 vCPU-hours."]}}